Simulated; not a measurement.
{"molecule": "IrH(PF3)3", "what": "How hydridotris(trifluorophosphine)iridium ionises, takes up an electron and breaks into ions, in the gas", "formula": "HF9IrP3", "ligands": {"PF3": "trifluorophosphine"}, "about": "Each species is calculated as one molecule in vacuum, in its lowest form found. Molecules are chosen to fill series, and some have never been made.", "series": ["The ions of MH(PF3)3, in the gas", "The ions of IrH(PF3)ₙ, in the gas", "Ions by the loss of H from MH(PF3)3, in the gas", "Ions by the loss of H from IrH(PF3)ₙ, in the gas", "Ions by the loss of PF3 from MH(PF3)3, in the gas", "Ions by the loss of PF3 from IrH(PF3)ₙ, in the gas"], "method": {"program": "PySCF 2.15.1, with density fitting. Our own code converges most of its orbitals, by direct minimisation, moves the atoms, and does some of its sums in a faster order.", "structures": "Relaxed in ωB97X-D3(BJ) and def2-TZVP (def2-SVP on C and H past 12 atoms), with core potentials beyond Kr, and with diffuse s and p functions for an anion. Differences of its forces gave the harmonic vibrations. Hirshfeld's charges and spins rest on spherical, spin-restricted Hartree–Fock atoms in their ground configurations, with fractional fillings.", "search": "A neutral's shapes, conformers and spins were searched with the learned potential OrbMol-v2, and then with DFT. Each ion was relaxed in its likely spins, first in def2-SVP, from the neutral's structure, from forms that the potential proposed and, with up to 8 atoms, from stretched and bent ones. It's the lowest form that any start reached, even if its bonds changed. Other isomers weren't searched for, and may lie lower.", "energies": "Differences of single points on those structures, with all electrons and scalar relativity (X2C), in x2c-TZVPPall with diffuse s, p and d functions (on H, x2c-TZVPall with a diffuse s). Each electronic state is the lowest found in ωB97X-D3(BJ), and the other methods start from it. Open shells are unrestricted, and so is a singlet where that was found to lower it. The main method is ωB97M-V, whose VV10 term is added after convergence, and B2GP-PLYP is a double hybrid. Each species has the spin that is lowest in ωB97M-V, unless all three other functionals put another lower. PBE0, and r²SCAN more so, tend to spread a hole or an extra electron too widely, which makes such ions too stable. An anion counts only if it holds its electron, in ωB97M-V and at its own structure, since the energy of one that doesn't depends on the basis.", "shared_terms": "Every method's value includes the same spin–orbit shift, from two-component X2C with Boettger's screening, in a split-valence basis, with 30% exact and 70% non-collinear Slater exchange, whose spin part is scaled where a transition metal's spin would otherwise change. In tests that scaling itself lowered a state by up to 0.14 eV (2% of an ionisation energy), and which states had it isn't recorded. The shift can also miss much of a degenerate level's lowering, which matters most in small radicals of heavy metals. Adiabatic values and thresholds are for 0 K, with the same unscaled zero-point energies. Vertical ones have none. An affinity is positive where the anion lies below the neutral.", "neutrals_whose_search_was_refined_in_PBE0-D3(BJ)_in_dft": ["IrH(PF3)3", "IrH(PF3)2", "PF3"]}, "checks_against_measurements": ["On 24 measured vertical ionisation energies of transition metals' compounds (d⁰ and d¹⁰ halides and oxides, metallocenes and two carbonyls), ωB97M-V is off by a mean of 0.22 eV (2.3%), which passes the limit of 5% that was set beforehand, as do its trends. It had no case like this one, so this counts as unchecked.", "On 23 measured adiabatic ionisation energies of transition metals' compounds (small oxides, carbonyls, Cp compounds and three monofluorides), ωB97M-V is off by a mean of 0.22 eV (2.9%), which passes the limit of 5% that was set beforehand, as do its trends. It had no case like this one, so this counts as unchecked.", "On 36 measured adiabatic electron affinities of transition metals' compounds (mostly oxides and carbonyls, with only two halides), ωB97M-V is off by a mean of 0.20 eV (9.8%), which passes the limit of 12% that was set beforehand, as do its trends. It had no case like this one, so this counts as unchecked.", "On 14 measured vertical detachment energies (two thirds of them of metal halides' closed-shell anions), ωB97M-V is off by a mean of 0.13 eV (2.7%), but that is too few to judge. It gave no value for 1 more. Its mean signed error is -2.0%, and its largest is 0.22 eV. Its differences between related molecules are 17% off, and 5 of the 5 that are clearly not zero have the right sign. The other methods' mean errors are PBE0-D3(BJ) 11.1% on 14, r²SCAN-D4 15.0% on 14, B2GP-PLYP-D3(BJ) 5.4% on 14, CCSD(T) 1.2% on 14.", "On 16 measured thresholds of dissociative ionisation (of halomethanes, three hydrides and three carbonyls), ωB97M-V is off by a mean of 0.25 eV (2.1%), which passes the limit of 3% that was set beforehand, as do its trends. It had no case like this one, so this counts as unchecked.", "Vertical affinities and the other thresholds have no check of their own."], "check_of_the_search": "120 of these molecules, of up to 25 atoms, were drawn at random and calculated again from other starts, with twice the search. Of 63 main-group ones, 59 kept their ionisation energies and adiabatic affinity within 0.05 eV (about 0.5% of an ionisation energy), and in 1 a value changed by over 0.2 eV or only one search found the ion. Of 57 with a transition metal, 54 kept their ionisation energies and adiabatic affinity within 0.05 eV (about 0.5% of an ionisation energy), and in none a value changed by over 0.2 eV or only one search found the ion.", "check_in_a_second_code": "Psi4 1.11 repeated ωB97M-V's single points for 56 small molecules drawn at random, from its own first guess and with no search for the electronic state. Of 99 adiabatic ionisation energies and affinities, 88 agree within 0.02 eV (about 0.2% of an ionisation energy, or 1% of an affinity), and 9 differ by over 0.1 eV. In 8 of those Psi4's total energies are the higher, as they would be if it stopped in a higher state. The median difference is 0.3 meV. ", "ionisation": {"vertical_ionisation_energy": {"eV": {"ωB97M-V": 8.87, "PBE0-D3(BJ)": 8.9, "r²SCAN-D4": 8.88, "B2GP-PLYP-D3(BJ)": 9.2}, "agreement": "They agree on its sign, and span 0.33 eV (4% of ωB97M-V's).", "of_which_eV": {"spin–orbit": -0.13}}, "adiabatic_ionisation_energy": {"eV": {"ωB97M-V": 8.25, "PBE0-D3(BJ)": 8.3, "r²SCAN-D4": 8.34, "B2GP-PLYP-D3(BJ)": 8.57}, "agreement": "They agree on its sign, and span 0.32 eV (4% of ωB97M-V's).", "of_which_eV": {"zero-point": 0.04, "spin–orbit": -0.12}}, "the_ion's_relaxation_from_the_neutral's_structure_in_ωB97M-V_eV": -0.67, "the_orbital_that_is_emptied_in_ωB97M-V": {"percent_on": {"Ir 5d": 79, "Ir 6s": 14}, "rms_radius_Å": 1.3, "without_that_electron_it_is_a": "doublet"}}, "attachment": {"vertical_electron_affinity": {"eV": {"ωB97M-V": 1.22, "PBE0-D3(BJ)": 1.26, "r²SCAN-D4": 1.27, "B2GP-PLYP-D3(BJ)": 1.26}, "agreement": "They agree on its sign, and span 0.05 eV (4% of ωB97M-V's).", "of_which_eV": {"spin–orbit": 0.01}}, "adiabatic_electron_affinity": {"eV": {"ωB97M-V": 2.15, "PBE0-D3(BJ)": 2.18, "r²SCAN-D4": 2.26, "B2GP-PLYP-D3(BJ)": 2.15}, "agreement": "They agree on its sign, and span 0.11 eV (5% of ωB97M-V's).", "of_which_eV": {"zero-point": 0.05, "spin–orbit": 0.04}}, "anion's_vertical_detachment_energy": {"eV": {"ωB97M-V": 3.22, "PBE0-D3(BJ)": 3.23, "r²SCAN-D4": 3.24, "B2GP-PLYP-D3(BJ)": 3.3}, "agreement": "They agree on its sign, and span 0.08 eV (2% of ωB97M-V's).", "of_which_eV": {"spin–orbit": -0.02}}, "the_ion's_relaxation_from_the_neutral's_structure_in_ωB97M-V_eV": -0.84, "the_extra_electron's_orbital_in_the_relaxed_anion_in_ωB97M-V": {"percent_on": {"P 3p": 32, "Ir 5d": 22, "H 1s": 20, "F 2p": 6, "Ir 6s": 5, "beyond the free atoms' filled and partly filled shells": 12}, "rms_radius_Å": 2.0, "without_that_electron_it_is_a": "singlet"}}, "breaking": {"a_threshold_is": "The least energy that an electron has to bring, for two parts at rest in their lowest forms. An ion can appear later than that, since no barrier or rate of breaking is calculated, and attachment happens only at the molecule's resonances, which aren't calculated either. A negative threshold means that the step gives out energy. To break a bond into neutrals or an ion pair, an electron usually has to excite the molecule first, which can take several eV more than the energy given. Only the breaks that are listed were calculated, and another, such as one within a ligand or the loss of H2 or HX, may need less.", "breaks": [{"parts": [{"species": "Ir(PF3)3", "name": "tris(trifluorophosphine)iridium", "spins": {"Ir(PF3)3": "doublet", "Ir(PF3)3⁺": "singlet", "Ir(PF3)3⁻": "singlet"}, "in_ωB97M-V_eV": {"adiabatic ionisation energy": 7.42, "adiabatic electron affinity": 3.25}}, {"species": "H", "name": "hydrogen atom", "spins": {"H": "doublet", "H⁺": "singlet", "H⁻": "singlet"}, "in_ωB97M-V_eV": {"adiabatic ionisation energy": 13.45, "adiabatic electron affinity": 0.76}}], "thresholds": [{"bond dissociation energy at 0 K": "IrH(PF3)3 → Ir(PF3)3 + H", "eV": {"ωB97M-V": 3.53, "PBE0-D3(BJ)": 3.4, "r²SCAN-D4": 3.41, "B2GP-PLYP-D3(BJ)": 3.46}, "agreement": "They agree on its sign, and span 0.13 eV (4% of ωB97M-V's).", "of_which_eV": {"zero-point": -0.22, "spin–orbit": -0.03}}, {"dissociative ionisation": "e⁻ + IrH(PF3)3 → Ir(PF3)3⁺ + H + 2 e⁻", "eV": {"ωB97M-V": 10.95, "PBE0-D3(BJ)": 10.87, "r²SCAN-D4": 10.91, "B2GP-PLYP-D3(BJ)": 10.93}, "agreement": "They agree on its sign, and span 0.08 eV (1% of ωB97M-V's).", "of_which_eV": {"zero-point": -0.17, "spin–orbit": -0.01}, "dissociation_energy_of_IrH(PF3)3⁺_into_these_in_ωB97M-V_eV": 2.7}, {"dissociative ionisation": "e⁻ + IrH(PF3)3 → Ir(PF3)3 + H⁺ + 2 e⁻", "eV": {"ωB97M-V": 16.98, "PBE0-D3(BJ)": 17.04, "r²SCAN-D4": 17.01, "B2GP-PLYP-D3(BJ)": 17.04}, "agreement": "They agree on its sign, and span 0.06 eV (0% of ωB97M-V's).", "of_which_eV": {"zero-point": -0.22, "spin–orbit": -0.03}, "dissociation_energy_of_IrH(PF3)3⁺_into_these_in_ωB97M-V_eV": 8.73}, {"dissociative attachment": "e⁻ + IrH(PF3)3 → Ir(PF3)3⁻ + H", "eV": {"ωB97M-V": 0.28, "PBE0-D3(BJ)": 0.17, "r²SCAN-D4": 0.17, "B2GP-PLYP-D3(BJ)": 0.04}, "agreement": "They leave its sign open, as one is within 0.05 eV of zero, and span 0.24 eV (86% of ωB97M-V's).", "of_which_eV": {"zero-point": -0.26, "spin–orbit": -0.03}, "dissociation_energy_of_IrH(PF3)3⁻_into_these_in_ωB97M-V_eV": 2.43}, {"dissociative attachment": "e⁻ + IrH(PF3)3 → Ir(PF3)3 + H⁻", "eV": {"ωB97M-V": 2.77, "PBE0-D3(BJ)": 2.82, "r²SCAN-D4": 2.73, "B2GP-PLYP-D3(BJ)": 2.95}, "agreement": "They agree on its sign, and span 0.22 eV (8% of ωB97M-V's).", "of_which_eV": {"zero-point": -0.22, "spin–orbit": -0.03}, "dissociation_energy_of_IrH(PF3)3⁻_into_these_in_ωB97M-V_eV": 4.92}, {"ion pair": "e⁻ + IrH(PF3)3 → Ir(PF3)3⁺ + H⁻ + e⁻", "eV": {"ωB97M-V": 10.19, "PBE0-D3(BJ)": 10.29, "r²SCAN-D4": 10.23, "B2GP-PLYP-D3(BJ)": 10.42}, "agreement": "They agree on its sign, and span 0.23 eV (2% of ωB97M-V's).", "of_which_eV": {"zero-point": -0.17, "spin–orbit": -0.01}}]}, {"parts": [{"species": "IrH(PF3)2", "name": "hydridobis(trifluorophosphine)iridium", "spins": {"IrH(PF3)2": "singlet", "IrH(PF3)2⁺": "doublet", "IrH(PF3)2⁻": "doublet"}, "in_ωB97M-V_eV": {"adiabatic ionisation energy": 7.85, "adiabatic electron affinity": 2.1}}, {"species": "PF3", "name": "phosphorus trifluoride", "spins": {"PF3": "singlet", "PF3⁺": "doublet", "PF3⁻": "doublet"}, "in_ωB97M-V_eV": {"adiabatic ionisation energy": 11.4, "adiabatic electron affinity": -0.36}}], "thresholds": [{"bond dissociation energy at 0 K": "IrH(PF3)3 → IrH(PF3)2 + PF3", "eV": {"ωB97M-V": 2.15, "PBE0-D3(BJ)": 2.26, "r²SCAN-D4": 2.3, "B2GP-PLYP-D3(BJ)": 2.31}, "agreement": "They agree on its sign, and span 0.16 eV (7% of ωB97M-V's).", "of_which_eV": {"zero-point": -0.06, "spin–orbit": -0.03}}, {"dissociative ionisation": "e⁻ + IrH(PF3)3 → IrH(PF3)2⁺ + PF3 + 2 e⁻", "eV": {"ωB97M-V": 10.01, "PBE0-D3(BJ)": 10.2, "r²SCAN-D4": 10.31, "B2GP-PLYP-D3(BJ)": 10.46}, "agreement": "They agree on its sign, and span 0.45 eV (4% of ωB97M-V's).", "of_which_eV": {"zero-point": -0.04, "spin–orbit": -0.15}, "dissociation_energy_of_IrH(PF3)3⁺_into_these_in_ωB97M-V_eV": 1.76}, {"dissociative ionisation": "e⁻ + IrH(PF3)3 → IrH(PF3)2 + PF3⁺ + 2 e⁻", "eV": {"ωB97M-V": 13.55, "PBE0-D3(BJ)": 13.44, "r²SCAN-D4": 13.32, "B2GP-PLYP-D3(BJ)": 13.57}, "agreement": "They agree on its sign, and span 0.25 eV (2% of ωB97M-V's).", "of_which_eV": {"zero-point": -0.03, "spin–orbit": -0.03}, "dissociation_energy_of_IrH(PF3)3⁺_into_these_in_ωB97M-V_eV": 5.3}, {"dissociative attachment": "e⁻ + IrH(PF3)3 → IrH(PF3)2⁻ + PF3", "eV": {"ωB97M-V": 0.05, "PBE0-D3(BJ)": 0.14, "r²SCAN-D4": 0.07, "B2GP-PLYP-D3(BJ)": 0.11}, "agreement": "They leave its sign open, as one is within 0.05 eV of zero, and span 0.09 eV.", "of_which_eV": {"zero-point": -0.13, "spin–orbit": -0.03}, "dissociation_energy_of_IrH(PF3)3⁻_into_these_in_ωB97M-V_eV": 2.19}, {"dissociative attachment": "e⁻ + IrH(PF3)3 → IrH(PF3)2 + PF3⁻", "eV": {"ωB97M-V": 2.52, "PBE0-D3(BJ)": 2.47, "r²SCAN-D4": 2.46, "B2GP-PLYP-D3(BJ)": 2.65}, "agreement": "They agree on its sign, and span 0.19 eV (8% of ωB97M-V's).", "of_which_eV": {"zero-point": -0.14, "spin–orbit": -0.03}, "dissociation_energy_of_IrH(PF3)3⁻_into_these_in_ωB97M-V_eV": 4.66}, {"ion pair": "e⁻ + IrH(PF3)3 → IrH(PF3)2⁺ + PF3⁻ + e⁻", "eV": {"ωB97M-V": 10.37, "PBE0-D3(BJ)": 10.41, "r²SCAN-D4": 10.47, "B2GP-PLYP-D3(BJ)": 10.8}, "agreement": "They agree on its sign, and span 0.43 eV (4% of ωB97M-V's).", "of_which_eV": {"zero-point": -0.12, "spin–orbit": -0.15}}]}], "notes": ["In ωB97M-V the lowest dissociative ionisation here is e⁻ + IrH(PF3)3 → IrH(PF3)2⁺ + PF3 + 2 e⁻, at 10.01 eV. It's the lowest in the other methods too.", "In ωB97M-V the lowest dissociative attachment here is e⁻ + IrH(PF3)3 → IrH(PF3)2⁻ + PF3, at 0.05 eV. Another is lower in B2GP-PLYP-D3(BJ)."]}, "structures": [{"species": "IrH(PF3)3", "spin": "singlet", "in_ωB97X-D3(BJ)": {"parts": [{"part": "Ir", "count": 1, "Hirshfeld_charge_e": -0.23}, {"part": "H", "count": 1, "distances_Å": {"Ir–H": 1.651}, "Hirshfeld_charge_e": -0.06}, {"part": "PF3", "count": 1, "distances_Å": {"Ir–P": 2.196}, "Hirshfeld_charge_e": 0.06}, {"part": "PF3", "count": 2, "distances_Å": {"Ir–P": 2.198}, "Hirshfeld_charge_e": 0.12}], "angles_degrees": {"H–Ir–P": [82, 179], "P–Ir–P": [98, 155]}, "zero_point_energy_eV": 1.097, "atoms_Å": "Ir 0.000 0.000 0.000; H -0.951 -0.759 -1.116; F 1.277 2.584 1.520; P 1.236 1.023 1.500; F 2.773 0.762 1.531; F 0.943 0.790 3.016; F 1.559 2.387 -1.627; P 0.446 1.298 -1.717; F 0.954 0.562 -2.986; F -0.673 2.161 -2.368; F 0.242 -3.167 0.202; P -0.204 -1.931 1.028; F -1.601 -2.437 1.489; F 0.594 -2.232 2.334"}}, {"species": "IrH(PF3)3⁺", "spin": "doublet", "⟨S²⟩_in_ωB97M-V": 0.75, "starts_relaxed": {"by the learned potential": 22, "by DFT": 3}, "in_ωB97X-D3(BJ)": {"parts": [{"part": "Ir", "count": 1, "Hirshfeld_charge_e": 0.1, "Hirshfeld_spin": 0.96}, {"part": "H", "count": 1, "distances_Å": {"Ir–H": 1.626}, "Hirshfeld_charge_e": -0.03, "Hirshfeld_spin": 0.0}, {"part": "PF3", "count": 1, "distances_Å": {"Ir–P": 2.307}, "Hirshfeld_charge_e": 0.27, "Hirshfeld_spin": 0.01}, {"part": "PF3", "count": 2, "distances_Å": {"Ir–P": 2.275}, "Hirshfeld_charge_e": 0.33, "Hirshfeld_spin": 0.01}], "angles_degrees": {"H–Ir–P": [81, 179], "P–Ir–P": [98, 100, 162]}, "zero_point_energy_eV": 1.14, "atoms_Å": "Ir 0.000 0.000 0.000; H -0.832 -0.803 -1.144; F 1.380 2.628 1.498; P 1.191 1.107 1.636; F 2.643 0.635 1.823; F 0.645 1.009 3.071; F 0.926 2.822 -1.489; P 0.135 1.520 -1.686; F 0.765 0.974 -2.971; F -1.219 2.051 -2.165; F 0.050 -3.168 0.565; P -0.489 -1.877 1.185; F -1.986 -2.162 1.336; F -0.003 -2.009 2.637"}}, {"species": "IrH(PF3)3⁻", "spin": "doublet", "⟨S²⟩_in_ωB97M-V": 0.75, "starts_relaxed": {"by the learned potential": 17, "by DFT": 3}, "in_ωB97X-D3(BJ)": {"parts": [{"part": "Ir", "count": 1, "Hirshfeld_charge_e": -0.31, "Hirshfeld_spin": 0.5}, {"part": "H", "count": 1, "distances_Å": {"Ir–H": 1.605}, "Hirshfeld_charge_e": -0.06, "Hirshfeld_spin": 0.08}, {"part": "PF3", "count": 3, "distances_Å": {"Ir–P": 2.165}, "Hirshfeld_charge_e": -0.21, "Hirshfeld_spin": 0.14}], "angles_degrees": {"H–Ir–P": [91, 92], "P–Ir–P": [120]}, "zero_point_energy_eV": 1.042, "atoms_Å": "Ir 0.000 0.000 0.000; H -1.596 0.141 -0.086; F 1.063 -2.945 1.076; P -0.186 -2.063 0.629; F -0.806 -3.175 -0.327; F -1.092 -2.462 1.875; F 1.374 2.555 1.589; P 0.121 1.577 1.478; F -0.969 2.733 1.507; F 0.044 1.297 3.045; F 0.316 1.964 -2.644; P 0.209 0.469 -2.103; F 1.419 -0.071 -2.988; F -0.924 0.048 -3.135"}}], "run_times": ["ωB97X-D3(BJ) relaxations of a neutral species, with its vibrations, and its single points in four functionals and with spin–orbit coupling, and its ions at that structure, its Hartree–Fock orbitals and its dipole in small fields, in PySCF, 2 runs (13 to 14 atoms): 2,843 to 4,420 s each on 16 vCPUs (AMD EPYC, Intel Xeon).", "search over the ions' shapes, conformers and spins, with the learned potential OrbMol-v2, 4 runs (4 to 14 atoms): 19 to 43 s each on 4 vCPUs (AMD EPYC, Intel Xeon).", "ωB97X-D3(BJ) relaxations of a cation, with its vibrations, and its single points in four functionals and with spin–orbit coupling, in PySCF, 2 runs (13 to 14 atoms): 1,705 to 2,268 s each on 16 vCPUs (AMD EPYC).", "ωB97X-D3(BJ) relaxations of an anion, with its vibrations, and its single points in four functionals and with spin–orbit coupling, in PySCF, 2 runs (13 to 14 atoms): 2,468 to 3,628 s each on 16 vCPUs (AMD EPYC).", "search over shapes, conformers and spins, with the learned potential OrbMol-v2 (13 atoms): 30 s on 4 vCPUs (AMD EPYC).", "ωB97X-D3(BJ) relaxations of a neutral species, with its vibrations, and its single points in four functionals and with spin–orbit coupling, and its ions at that structure, its Hartree–Fock orbitals and its dipole in small fields, in PySCF, 2 runs (1 to 4 atoms): 6 to 63 s each on 4 vCPUs (AMD EPYC).", "ωB97X-D3(BJ) relaxations of a cation, with its vibrations, and its single points in four functionals and with spin–orbit coupling, in PySCF, 2 runs (1 to 4 atoms): 4 to 135 s each on 4 vCPUs (AMD EPYC).", "ωB97X-D3(BJ) relaxations of an anion, with its vibrations, and its single points in four functionals and with spin–orbit coupling, in PySCF, 2 runs (1 to 4 atoms): 4 to 226 s each on 4 vCPUs (AMD EPYC).", "ωB97X-D3(BJ) relaxations of a neutral species, with its vibrations, and its single points in four functionals and with spin–orbit coupling, and its ions at that structure, its Hartree–Fock orbitals and its dipole in small fields, in PySCF (10 atoms): 1,270 s on 8 vCPUs (AMD EPYC).", "ωB97X-D3(BJ) relaxations of a cation, with its vibrations, and its single points in four functionals and with spin–orbit coupling, in PySCF (10 atoms): 2,408 s on 8 vCPUs (Intel Xeon).", "ωB97X-D3(BJ) relaxations of an anion, with its vibrations, and its single points in four functionals and with spin–orbit coupling, in PySCF (10 atoms): 3,321 s on 8 vCPUs (AMD EPYC)."]}